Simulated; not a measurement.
{"formula": "Sc6AgAl3", "space_group": "P2_1/m", "property": "magnetic ground state among collinear orders", "method": {"name": "r²SCAN", "program": "dft", "known_error": "On metals with no moment on V to Ni or in an f shell in our tests, it told rightly whether a magnet has a net moment or is an antiferromagnet in 4 of 7, gave moments to 7 of 18 that have no magnetic order, and made weak magnets' moments several times too large. Its competing phases and elements may have used any of our builds. Put on one zero, their energies agreed within 0.13 meV per atom in nine of ten, but about one magnetic run in fifty ended in another state."}, "notes": ["The moments are spins alone, and a site's is that within a sphere whose radius is about 0.4 of its atom's shortest bond.", "A label such as Sc1 counts that element's sites, in the structure's order."], "caution": "Some of these results are doubtful; see the notes after them.", "structure": {"cell": {"a": 8.391, "b": 4.87, "c": 10.697, "beta": 109.79}, "sites": [["Sc", "2e", 0.041, 0.25, 0.4214], ["Sc", "2e", 0.2469, 0.25, 0.0038], ["Sc", "2e", 0.3597, 0.25, 0.3356], ["Sc", "2e", 0.403, 0.25, 0.6286], ["Sc", "2e", 0.6628, 0.25, 0.2055], ["Sc", "2e", 0.8367, 0.25, 0.8335], ["Ag", "2e", 0.5419, 0.25, 0.9067], ["Al", "2e", 0.1083, 0.25, 0.7164], ["Al", "2e", 0.7291, 0.25, 0.5293], ["Al", "2e", 0.9713, 0.25, 0.1297]], "relaxed_in": "r²SCAN", "starting_structure": "a calculated one from the Alexandria database"}, "values": {"magnetic_order": "antiferromagnetic", "kind_of_order_is_decided_in_this_method": false, "net_moment_μB_per_formula_unit": 0.0, "site_moments_μB": {"Sc1": [0.1, -0.1], "Sc3": [0.3, -0.3], "Sc4": [0.18, -0.18], "Sc5": [0.07, -0.07], "Sc6": [0.05, -0.05], "Al2": [0.03, -0.03]}, "list_of_orders": [{"order": "the ground state's order (spins opposed in none of the Sc4–Sc4 pairs at 4.38 Å, all at 6.83 Å and all of the Sc3–Sc4 pairs at 7.69 Å)", "energy_meV_per_magnetic_atom": -4.7}, {"order": "spins opposed in none of the Sc4–Sc4 pairs at 4.38 Å, all at 6.83 Å and none of the Sc3–Sc4 pairs at 7.69 Å", "energy_meV_per_magnetic_atom": -0.8}, {"order": "parallel spins", "energy_meV_per_magnetic_atom": 0}]}, "ground_state": {"method": "r²SCAN", "program": "dft", "energy_above_hull_meV_per_atom": 41}, "notes_on_the_results": {"notes": ["By their coarse meshes of k-points, the list's energies can be several meV off.", "The magnetic order is undecided, since the lowest states are too close to rank with confidence. One of them has a net moment of 1.1 μB per formula unit, and the values are for another. Spins are parallel out to 5.74 Å, and opposed in all of the Sc4–Sc4 pairs at 6.83 Å and in all of the Sc3–Sc4 pairs at 6.98 Å. The spins form (1 0 −1) layers 1.7 to 4.2 Å apart, three up and three down. DFT often gives a metal weak moments that the real one lacks, so this one's may not be real.", "This is the lowest state found from 23 collinear starts. The list's distances and energies, per magnetic atom, are from rougher runs with fewer k-points, on the structure relaxed from parallel spins. With the full k-points, and relaxed only where that promised a gain, this state lies 3.5 meV per magnetic atom below parallel spins. Relaxing this order promised next to no gain, so its structure is the one to which the parallel start relaxed. The list leaves out further states, from +1.1 up. The atoms that count as magnetic here are 1/3 of the Sc."]}}